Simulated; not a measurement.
{"formula": "BaCa6Mg6", "space_group": "Immm", "property": "orbital make-up of the electronic states", "method": {"name": "r²SCAN, with Löwdin's projections of the states", "program": "our DFT code", "known_error": "In our tests on 61 crystals, our DFT code and VASP agreed within 0.05 eV on a centre and 1 point on a share nine times in ten, but another choice of orbitals often changes a share by 10 to 60% of itself, and typically moves a centre by 0.1 eV, or by 0.3 for an early metal's d and 0.7 for a metal's p."}, "notes": ["Our DFT code projects the states on free atoms' orbitals, made orthogonal by Löwdin's method, and our own script averages over energy, so counts and shares are approximate.", "A shell's centre is the mean energy of the middle 80% of its filled states, over all its element's atoms, and its marks are the means around their 10% and 90% points. Its count includes its share of the bonds, so a formally empty shell has one too.", "Energies are from the Fermi level, and states are counted down to −17 eV. A shell may have gaps between its marks, so its centre is a mean and needn't be a level. Weight in a distant band can pull a mark far out, and the centre too.", "Densities of states are of both spins, and are converged to about 5%, except beside narrow peaks and in dips. Those at the Fermi level are averaged over about 0.1 eV, so beside a steep edge they take in its tail.", "The empty d shells of Ba and Ca are projected on for the shares, and not for the counts.", "The d shells of Ba and Ca are wide enough to take in part of the neighbours' states, so their weight at the Fermi level can be too high.", "These states are calculated without spin–orbit coupling, which would split Ba 5p."], "caution": "Some of these results are doubtful; see the notes after them.", "structure": {"cell": {"a": 6.596, "b": 11.567, "c": 11.707}, "sites": [["Ba", "2a", 0, 0, 0], ["Ca", "4g", 0, 0.3484, 0], ["Ca", "4h", 0, 0.3122, 0.5], ["Ca", "4i", 0, 0, 0.342], ["Mg", "4j", 0.5, 0, 0.2313], ["Mg", "8k", 0.25, 0.25, 0.25]], "relaxed_in": "r²SCAN", "starting_structure": "a calculated one from the Alexandria database"}, "values": {"filled_shells": {"Ba 5p": {"electrons_per_atom": 6.0, "centre_eV": -14.41, "lower_mark_eV": -14.5, "upper_mark_eV": -14.4}}, "states_at_the_fermi_level_per_eV_per_atom": 0.9, "mean_states_per_eV_per_atom_in_ranges_from_the_fermi_level": {"−1.5 to 0 eV": 0.61, "−0.3 to 0 eV": 0.83, "0 to 0.3 eV": 0.89, "0 to 1.5 eV": 0.98}, "shares_at_the_fermi_level_percent": {"Ca 3d": 43, "Ba 5d": 11, "the rest": 46}, "states_at_the_fermi_level_per_eV_per_atom_of_its_element": {"Ba 5d": 1.35, "Ca 3d": 0.84}}, "ground_state": {"method": "r²SCAN", "program": "our DFT code", "energy_above_hull_meV_per_atom": 46, "magnetic_order": "none"}, "notes_on_the_results": {"notes": ["Within 1.5 eV of the Fermi level the density of states, per eV and atom and averaged over about 0.1 eV, is highest (1.13) at +0.90 eV. Within 1.5 eV of the Fermi level it is lowest (0.44) at −1.40 eV.", "The rest of the states lies in shells that aren't named, such as most elements' outer s, or in no orbital, as between the atoms. At the Fermi level it is so large that the named shells are a poor description. Most metals' empty p shells aren't projected on, so their neighbours' counts and shares take in part of that weight."]}, "run_times": {"this_property": ["Our DFT code, r²SCAN single point with density of states, 2 runs (13 atoms, 6×6×6 k-mesh, 12×12×12 k-mesh for the density of states): 62 to 69 s each on 16 vCPUs (AMD EPYC).", "Of these, the runs added for the analysis of the shells (methods run: r²SCAN) used 18 vCPU-minutes.", "Of these, the runs added for the analysis of the Fermi level (methods run: r²SCAN) used 17 vCPU-minutes.", "A calculation may also rest on runs that weren't added for it."]}}